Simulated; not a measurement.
{"formula": "Ti3NbMn2", "space_group": "P4/mmm", "property": "relaxed structure and formation energy", "method": {"name": "r²SCAN", "program": "dft", "known_error": "On magnetic metals in our tests, it missed measured formation enthalpies by 0.08 eV per atom and volumes by 2% on average. Its competing phases and elements may have used any of our builds. Put on one zero, their energies agreed within 0.13 meV per atom in nine of ten, but about one magnetic run in fifty ended in another state."}, "notes": ["A learned potential took the relaxation's first steps, and DFT finished it. No distortion of lower symmetry was looked for, except any that an order of spins or orbitals brings, so the crystal may be unstable against one.", "The hull is built from a list of measured and predicted phases of these elements, in the same method. Most of those were relaxed by a learned potential and then loosely by DFT, which in a few left the potential's cell as it was.", "In our tests the cohesive energies of 22 transition metals missed by 0.4 eV per atom on average, and a compound carries its elements' errors in proportion.", "The states at the Fermi level are averaged over about 0.1 eV.", "A label such as Ti1 counts that element's sites, in the structure's order.", "The formation energy is relative to ω-Ti (lower in r²SCAN than its usual form), bcc Nb and antiferromagnetic δ-Mn (lower in r²SCAN than its usual form).", "Our list of phases has no other structure of this formula, so none was compared.", "r²SCAN can give a metal moments that are too large, or that the real one lacks, and can choose the wrong order."], "caution": "Some of these results are doubtful; see the notes after them.", "values": {"formation_energy_eV_per_atom": -0.047, "energy_above_hull_meV_per_atom": 36, "cohesive_energy_eV_per_atom": 4.54, "band_gap_eV": 0.0, "states_at_fermi_level_per_eV_per_atom": 0.89, "unenhanced_sommerfeld_coefficient_mJ_per_K2_per_mol_of_atoms": 2.11, "density_g_per_cm3": 6.48, "volume_Å3_per_atom": 14.8, "magnetic_order": "ferrimagnetic", "kind_of_order_is_decided_in_this_method": false, "net_moment_μB_per_formula_unit": 0.88, "dimensions_of_bonding": 3, "is_polar": false, "nearest_neighbours_Å": {"Ti–Mn": 2.55, "Ti–Nb": 2.91}, "neighbours": {"Ti1": "8 Mn at 2.61 Å and 6 Ti (2 at 2.94 and 4 at 3.00 Å)", "Ti2": "4 Mn at 2.55 Å, 4 Nb at 2.91 Å and 5 Ti (1 at 2.94 and 4 at 3.00 Å)", "Nb": "8 Ti at 2.91 Å and 4 Nb at 3.00 Å", "Mn": "8 Ti (4 at 2.55 and 4 at 2.61 Å) and 5 Mn (4 at 3.00 and 1 at 3.04 Å)"}, "shortest_distances_of_other_pairs_Å": {"Nb–Mn": 3.41}, "lowest_mixture_of_other_formulas": [{"formula": "TiMn", "space_group": "Pm-3m", "share_of_atoms": 0.667, "formation_energy_eV_per_atom": -0.124, "structure_is_by_analogy": true}, {"formula": "Nb", "share_of_atoms": 0.167}, {"formula": "Ti", "share_of_atoms": 0.167}], "energy_above_that_mixture_meV_per_atom": 36}, "structure": {"cell": {"a": 3.001, "c": 9.859}, "sites": [["Ti", "1a", 0, 0, 0], ["Ti", "2g", 0, 0, 0.2981], ["Nb", "1d", 0.5, 0.5, 0.5], ["Mn", "2h", 0.5, 0.5, 0.1541]], "relaxed_in": "r²SCAN", "before_relaxation": {"source": "a calculated one from the Alexandria database", "space_group": "P4/mmm", "cell": {"a": 3.002, "c": 9.797}, "sites": [["Ti", "1a", 0, 0, 0], ["Ti", "2g", 0, 0, 0.2965], ["Nb", "1d", 0.5, 0.5, 0.5], ["Mn", "2h", 0.5, 0.5, 0.1551]]}}, "notes_on_the_results": {"notes": ["The magnetic order is undecided, since the lowest states are too close to rank with confidence."]}, "run_times": {"relaxation_and_ground_state": ["The learned potential PET-OMat, first guess at the structure, which DFT may not use (6 atoms): 8 s on 4 vCPUs (AMD EPYC).", "r²SCAN single point, 6 runs (spin-polarised): from 19 s (6 atoms, 128 k-points) to 5.2 min (12 atoms, 243 k-points, light settings) on 4 vCPUs, summing to 10 min.", "r²SCAN single point, 7 runs (12 atoms, spin-polarised, light settings): from 28 s (243 k-points) to 2.6 min (256 k-points) on 16 vCPUs, summing to 10 min.", "r²SCAN relaxation, 2 runs (6 atoms, spin-polarised): 10 s (486 k-points, 6 steps) and 17 s (392 k-points, 10 steps) on 16 vCPUs (AMD EPYC).", "r²SCAN relaxation (6 atoms, 486 k-points, 6 steps): 17 s on 4 vCPUs (Intel Xeon).", "r²SCAN single point, 15 runs: from 8 s (6 atoms, 486 k-points, light settings) to 51 s (12 atoms, 242 k-points, spin-polarised, light settings) on 4 vCPUs, summing to 5.2 min.", "r²SCAN single point (12 atoms, 576 k-points, spin-polarised): 18 s on 16 vCPUs (AMD EPYC).", "r²SCAN single point with band energies (6 atoms, 972 k-points, bands at 241 k-points, spin-polarised): 14 s on 16 vCPUs (AMD EPYC).", "Together these used 4.0 vCPU-hours."]}}